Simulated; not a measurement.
{"formula": "RbC2N3", "space_group": "P2_1/c", "property": "electric field gradients and quadrupole couplings", "method": {"name": "r²SCAN", "program": "dft", "known_error": "In our tests on 74 crystals, 83 quadrupole couplings of various elements lay typically 10% from the measured ones, and within 25% four times in five, though small ones can be far off."}, "notes": ["The gradients are for atoms at rest. Vzz is the tensor's principal value of largest size. A coupling is the size of eQVzz/h, for the isotope's tabulated quadrupole moment Q (Stone, IAEA, INDC(NDS)-0833, 2021). A site's number counts its element's sites in the structure's order.", "The remaining notes are on the crystal's structure and ground state.", "The gap in r²SCAN is typically 20 to 30% too narrow, by our tests."], "caution": "Some of these results are doubtful; see the notes after them.", "values": {"sites": {"Rb1": {"Vzz_1e21_V_per_m2": 2.68, "asymmetry": 0.32, "isotope": "87Rb", "quadrupole_coupling_size_MHz": 8.65, "highest_NQR_line_MHz": 4.4}, "Rb2": {"Vzz_1e21_V_per_m2": 3.47, "asymmetry": 0.45, "isotope": "87Rb", "quadrupole_coupling_size_MHz": 11.2, "highest_NQR_line_MHz": 5.79}, "Rb3": {"Vzz_1e21_V_per_m2": 4.2, "asymmetry": 0.67, "isotope": "87Rb", "quadrupole_coupling_size_MHz": 13.6, "highest_NQR_line_MHz": 7.26}, "C1": {"Vzz_1e21_V_per_m2": 2.74, "asymmetry": 0.15}, "C2": {"Vzz_1e21_V_per_m2": -3.46, "asymmetry": 0.13}, "C3": {"Vzz_1e21_V_per_m2": 2.72, "asymmetry": 0.24}, "C4": {"Vzz_1e21_V_per_m2": 2.69, "asymmetry": 0.28}, "C5": {"Vzz_1e21_V_per_m2": -3.48, "asymmetry": 0.11}, "C6": {"Vzz_1e21_V_per_m2": -3.53, "asymmetry": 0.14}, "N1": {"Vzz_1e21_V_per_m2": 7.24, "asymmetry": 0.18, "Vzz_axis": "at 28° to its shortest bond (to C)", "isotope": "14N", "quadrupole_coupling_size_MHz": 3.58, "highest_NQR_line_MHz": 2.84}, "N2": {"Vzz_1e21_V_per_m2": -6.13, "asymmetry": 0.67, "Vzz_axis": "at 58° to its shortest bond (to C)", "isotope": "14N", "quadrupole_coupling_size_MHz": 3.03, "highest_NQR_line_MHz": 2.78}, "N3": {"Vzz_1e21_V_per_m2": -6.15, "asymmetry": 0.64, "Vzz_axis": "at 57° to its shortest bond (to C)", "isotope": "14N", "quadrupole_coupling_size_MHz": 3.04, "highest_NQR_line_MHz": 2.77}, "N4": {"Vzz_1e21_V_per_m2": 7.1, "asymmetry": 0.19, "Vzz_axis": "at 27° to its shortest bond (to C)", "isotope": "14N", "quadrupole_coupling_size_MHz": 3.51, "highest_NQR_line_MHz": 2.8}, "N5": {"Vzz_1e21_V_per_m2": -3.77, "asymmetry": 0.51, "Vzz_axis": "towards a neighbouring C", "isotope": "14N", "quadrupole_coupling_size_MHz": 1.86, "highest_NQR_line_MHz": 1.63}, "N6": {"Vzz_1e21_V_per_m2": -5.75, "asymmetry": 0.87, "Vzz_axis": "at 57° to its shortest bond (to C)", "isotope": "14N", "quadrupole_coupling_size_MHz": 2.84, "highest_NQR_line_MHz": 2.75}, "N7": {"Vzz_1e21_V_per_m2": 7.2, "asymmetry": 0.14, "Vzz_axis": "at 28° to its shortest bond (to C)", "isotope": "14N", "quadrupole_coupling_size_MHz": 3.56, "highest_NQR_line_MHz": 2.79}, "N8": {"Vzz_1e21_V_per_m2": -3.57, "asymmetry": 0.6, "Vzz_axis": "towards a neighbouring C", "isotope": "14N", "quadrupole_coupling_size_MHz": 1.76, "highest_NQR_line_MHz": 1.59}, "N9": {"Vzz_1e21_V_per_m2": -3.69, "asymmetry": 0.5, "Vzz_axis": "towards a neighbouring C", "isotope": "14N", "quadrupole_coupling_size_MHz": 1.82, "highest_NQR_line_MHz": 1.6}}}, "structure": {"cell": {"a": 3.906, "b": 12.36, "c": 25.413, "beta": 97.89}, "sites": [["Rb", "4e", 0.0494, 0.1496, 0.0146], ["Rb", "4e", 0.1408, 0.589, 0.0986], ["Rb", "4e", 0.4123, 0.0065, 0.2435], ["C", "4e", 0.048, 0.715, 0.7925], ["C", "4e", 0.1905, 0.2506, 0.7923], ["C", "4e", 0.2206, 0.6479, 0.3498], ["C", "4e", 0.2663, 0.6768, 0.8778], ["C", "4e", 0.3839, 0.4993, 0.4017], ["C", "4e", 0.4577, 0.631, 0.9642], ["N", "4e", 0.091, 0.1787, 0.7563], ["N", "4e", 0.089, 0.678, 0.3004], ["N", "4e", 0.1356, 0.6384, 0.8297], ["N", "4e", 0.2544, 0.5394, 0.3565], ["N", "4e", 0.2931, 0.1895, 0.3268], ["N", "4e", 0.3145, 0.7174, 0.3903], ["N", "4e", 0.3512, 0.6004, 0.9162], ["N", "4e", 0.4453, 0.1505, 0.4908], ["N", "4e", 0.4981, 0.0457, 0.941]], "relaxed_in": "r²SCAN", "starting_structure": "a calculated one from the Materials Project"}, "ground_state": {"method": "r²SCAN", "program": "dft", "energy_above_hull_meV_per_atom": 0, "magnetic_order": "none"}, "notes_on_the_results": {"notes": ["By Löwdin's projections, N1's p orbital along the axis of Vzz holds 1.11 electrons, and the two across it 1.50 each on average; N4's p orbital along the axis of Vzz holds 1.11 electrons, and the two across it 1.49 each on average; N7's p orbital along the axis of Vzz holds 1.11 electrons, and the two across it 1.50 each on average. These counts move charge from anions to cations, so they compare only between sites with like neighbours, and to about 0.03 electron. In our tests such counts followed large changes of a gradient, but not always those of about 10%.", "Where the asymmetry is near 1, Vzz's sign and axis say little."]}, "run_times": {"this_property": ["r²SCAN single point with electric field gradients (72 atoms, 42 k-points): 40 s on 16 vCPUs (AMD EPYC).", "r²SCAN single point (72 atoms, 42 k-points): 67 s on 16 vCPUs (AMD EPYC).", "Together these used 29 vCPU-minutes."]}}